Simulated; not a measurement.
{"formula": "CaYPd4In2", "space_group": "P-6m2", "property": "relaxed structure and formation energy", "method": {"name": "r²SCAN", "program": "dft", "known_error": "On alloys and other crystals with few anions or none in our tests, it missed measured formation enthalpies by 0.05 eV per atom and volumes by 1.5% on average. Its competing phases and elements may have used any of our builds. Put on one zero, their energies agreed within 0.13 meV per atom in nine of ten, but about one magnetic run in fifty ended in another state."}, "notes": ["A learned potential took the relaxation's first steps, and DFT finished it. No distortion of lower symmetry was looked for, except any that an order of spins or orbitals brings, so the crystal may be unstable against one.", "The hull is built from a list of measured and predicted phases of these elements, in the same method. Most of those were relaxed by a learned potential and then loosely by DFT, which in a few left the potential's cell as it was.", "In our tests the cohesive energies of 22 transition metals missed by 0.4 eV per atom on average, and a compound carries its elements' errors in proportion.", "The states at the Fermi level are averaged over about 0.1 eV.", "A label such as Pd1 counts that element's sites, in the structure's order.", "Our list of phases has no other structure of this formula, so none was compared."], "values": {"formation_energy_eV_per_atom": -0.799, "energy_above_hull_meV_per_atom": 11, "cohesive_energy_eV_per_atom": 4.22, "band_gap_eV": 0.0, "states_at_fermi_level_per_eV_per_atom": 0.5, "unenhanced_sommerfeld_coefficient_mJ_per_K2_per_mol_of_atoms": 1.17, "density_g_per_cm3": 7.97, "volume_Å3_per_atom": 20.43, "magnetic_order": "none", "dimensions_of_bonding": 3, "is_polar": false, "nearest_neighbours_Å": {"Pd–In": 2.74, "Y–Pd": 2.93, "Ca–Pd": 3.03}, "neighbours": {"Ca": "8 Pd (2 at 3.03 and 6 at 3.07 Å) and 6 In at 3.47 Å", "Y": "8 Pd (2 at 2.93 and 6 at 3.02 Å) and 6 In at 3.47 Å", "Pd1": "3 In at 2.76 Å, 4 Pd (1 at 2.91 and 3 at 3.03 Å), 3 Y at 3.02 Å and 1 Ca at 3.03 Å", "Pd2": "3 In at 2.74 Å, 1 Y at 2.93 Å, 4 Pd (3 at 3.03 and 1 at 3.11 Å) and 3 Ca at 3.07 Å", "In": "6 Pd (3 at 2.74 and 3 at 2.76 Å), 3 Y at 3.47 Å and 3 Ca at 3.47 Å"}, "lowest_mixture_of_other_formulas": [{"formula": "YPd2In", "space_group": "P6_3/mmc", "share_of_atoms": 0.333, "formation_energy_eV_per_atom": -0.876, "structure_is_by_analogy": true}, {"formula": "CaPd3In2", "space_group": "P6mm", "share_of_atoms": 0.25, "formation_energy_eV_per_atom": -0.715, "structure_is_from": "our own calculations"}, {"formula": "CaPdIn", "space_group": "Pnma", "share_of_atoms": 0.25, "formation_energy_eV_per_atom": -0.771, "structure_is_from": "the Materials Project"}, {"formula": "YPd3", "space_group": "Pm-3m", "share_of_atoms": 0.167, "formation_energy_eV_per_atom": -0.883, "structure_is_from": "the Materials Project"}], "energy_above_that_mixture_meV_per_atom": 11}, "structure": {"cell": {"a": 4.587, "c": 8.969}, "sites": [["Ca", "1a", 0, 0, 0], ["Y", "1d", "1/3", "2/3", 0.5], ["Pd", "2g", 0, 0, 0.3377], ["Pd", "2h", "1/3", "2/3", 0.1735], ["In", "2i", "2/3", "1/3", 0.2503]], "relaxed_in": "r²SCAN", "before_relaxation": {"source": "a calculated one from the Open Quantum Materials Database", "space_group": "P-6m2", "cell": {"a": 4.62, "c": 8.996}, "sites": [["Ca", "1a", 0, 0, 0], ["Y", "1d", "1/3", "2/3", 0.5], ["Pd", "2g", 0, 0, 0.3381], ["Pd", "2h", "1/3", "2/3", 0.1709], ["In", "2i", "2/3", "1/3", 0.2499]]}}, "notes_on_the_results": {"notes": ["The formation energy is relative to fcc Ca, hcp Y (ferromagnetic in r²SCAN, unlike the real metal; the moments lower that metal by about 40 meV per Y atom), fcc Pd (ferromagnetic in r²SCAN, unlike the real metal; the moments lower that metal by about 10 meV per Pd atom) and tetragonal In.", "No lower state came from starting with parallel spins."]}, "run_times": {"relaxation_and_ground_state": ["The learned potential PET-MAD, first guess at the structure, which DFT may not use (8 atoms): 14 s on 4 vCPUs (AMD EPYC).", "r²SCAN single point, 5 runs (8 atoms): from 12 s (75 k-points, spin-polarised) to 18 s (726 k-points) on 4 vCPUs (AMD EPYC), summing to 70 s.", "r²SCAN relaxation (8 atoms, 256 k-points, 5 steps): 20 s on 4 vCPUs (AMD EPYC).", "r²SCAN relaxation (8 atoms, 726 k-points, 4 steps): 10 s on 16 vCPUs (AMD EPYC).", "r²SCAN single point with band energies (8 atoms, 405 k-points, bands at 128 k-points): 35 s on 4 vCPUs (AMD EPYC).", "Together these used 12 vCPU-minutes."]}}